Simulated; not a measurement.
{"formula": "PrScO3", "space_group": "Pnma", "property": "an insulator's quasiparticle gap, as photoemission measures it", "method": {"name": "G₀W₀, starting from the crystal as relaxed in r²SCAN", "program": "dft", "settings": {"start": "r²SCAN"}, "as_run": ["G₀W₀ from r²SCAN, by the DFT code, on the structure that r²SCAN relaxed in the DFT code, with the screening's full dependence on frequency and without spin–orbit coupling or phonons."], "by_quantity": ["band gap, least direct gap: G₀W₀ from r²SCAN"], "in_general": "One step of many-body perturbation theory corrects a starting functional's band edges for screened exchange and correlation. Excitons, phonons and spin–orbit coupling, which usually lower absorption edges, are left out. Started from r²SCAN it averaged 0.1 eV above 24 simple solids' measured gaps, and started from HSE06 0.3, scattering by 0.2. From r²SCAN, shallow filled d levels left gaps too narrow, by 1.4 eV in CuCl and 0.5 in ZnO, probably partly because our basis is incomplete. The DFT code calculates the quasiparticle levels. Our own scripts extrapolate them in plane waves and k-points, interpolate the corrections onto the crystal's denser bands, and for heavy atoms may estimate spin–orbit coupling from its effect in r²SCAN.", "caveats": ["Our PAW files hold the 4f electrons of Pr in the core, as those of a trivalent ion, so its 4f moments and levels are left out unless a method treats that shell by name."]}, "notes": ["G₀W₀ from r²SCAN, by the DFT code, on the structure that r²SCAN relaxed in the DFT code, with the screening's full dependence on frequency and without spin–orbit coupling or phonons.", "The 4f electrons of Pr are held in the core, so this is the gap between the other bands, and any 4f level inside it is missed. There is no harder PAW file with that core, so every run has the usual one for Pr."], "caution": "Some of these results are doubtful; see the notes after them.", "values": {"band_gap_by_G₀W₀_from_r²SCAN_in_eV": 6.83, "least_direct_gap_by_G₀W₀_from_r²SCAN_in_eV": 6.83, "excess_of_the_least_direct_gap_over_the_band_gap_by_G₀W₀_from_r²SCAN_in_eV": 0}, "structure": {"cell": {"a": 5.812, "b": 8.054, "c": 5.618}, "sites": [["Pr", "4c", 0.0536, 0.25, 0.4855], ["Sc", "4a", 0, 0, 0], ["O", "4c", 0.4638, 0.25, 0.603], ["O", "8d", 0.2023, 0.5548, 0.7017]], "relaxed_in": "r²SCAN", "starting_structure": "a measured one from the Crystallography Open Database"}, "notes_on_the_results": {"notes": ["Band gap by G₀W₀: 6.83 eV, direct, at Γ. Other k-points, in another valley or along a flat band, lie so near an edge in energy that whether the gap is direct is too close to tell. Taken at face value, the valence band is 0.02 eV lower at a point near k = (0.13, 0, 0.2) than at Γ, and the conduction band is 0.02 eV higher at a point near k = (0.13, 0, 0.2) than at Γ. Here k is in the reciprocal axes of the conventional cell.", "In r²SCAN, G₀W₀'s two edge states lie 4.88 eV apart. With bare exact exchange in place of r²SCAN's exchange and correlation they would lie 16.4 eV apart, so screening takes back 9.5 eV. The quasiparticles' weights Z are 0.77 at the top and 0.80 at the bottom.", "Convergence: 27 k-points, with the screening and the empty bands cut off at 100 eV, give an unconverged 6.56 eV. Extrapolating the mesh, from 8 and 27 points, changes that by −0.01 eV. Extrapolating the basis, by runs with harder PAW files and cutoffs of up to 260 eV on a coarser mesh, and by a remainder that is fitted to higher cutoffs in small cells, changes it by +0.28 eV. The numerical error is about ±0.08 eV, mostly from the basis."], "on_the_method": {"caveats": ["The numerical error is about ±0.08 eV, mostly from the basis."], "uncertainty_of_the_calculation": {"band gap": "0.08 eV"}}}, "run_times": {"this_calculation": ["G₀W₀@r²SCAN quasiparticle energies with their ground state, 4 runs (20 atoms): from 19 s (2 k-points, 677 bands, 100 eV screening cutoff) to 68 s (2 k-points, 1,346 bands, 165 eV screening cutoff) on 4 vCPUs (Intel Xeon), summing to 3.0 min.", "G₀W₀@r²SCAN quasiparticle energies with their ground state, 2 runs (20 atoms): 21 s (3×3×3 k-mesh, 677 bands, 100 eV screening cutoff) and 30 s (2 k-points, 2,583 bands, 260 eV screening cutoff) on 16 vCPUs (AMD EPYC).", "r²SCAN single point with band energies (20 atoms, 36 k-points, bands at 8 k-points): 13 s on 4 vCPUs (Intel Xeon).", "Together these used 26 vCPU-minutes."]}}